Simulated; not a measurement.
{"title": "Diffusion of Mo through ZrC, by Zr vacancies", "series": ["Guests in ZrC, on the Zr site", "Mo in conducting carbides, on a metal's site"], "method": "Plane-wave PAW DFT in our DFT code, in a neutral periodic cell of the ideal crystal, of fixed size, at 0 K, with no zero-point energy or spin–orbit coupling. The learned potentials PET-MAD-S 1.6 and PET-OMat-S 1.0 proposed starting structures, and give none of the values. r²SCAN relaxed them with quicker settings: a 2×2×2 k-mesh, a smearing of 0.2 eV, coarser grids, larger cores for a host's late metals, and plane waves that fade out around 390 eV. r²SCAN's energies are single points at those structures, on a 5×5×5 mesh (interpolated from a coarser one) with that cutoff at 450 eV and a search for lower electronic and magnetic states, and are extrapolated from a smearing of 0.1 eV to none. PBEsol, RPBE and optB86b-vdW gave single points on the coarse mesh, with spin only where r²SCAN has moments and with those structures stretched to each one's own lattice, and take r²SCAN's correction for the mesh. HSE06 did likewise at r²SCAN's lattice, for r²SCAN's lowest form and highest saddle alone, though a hybrid on so coarse a mesh is unreliable in a conductor.", "search": "As the barrier was high, each potential led a search of its own. In the one that is kept, the potential found 92 forms and tried 322 paths between them. Over both, r²SCAN made 77 relaxations, screened the saddles that could matter by single points, and made 52 climbing-image elastic bands, from bent starts. No saddle's vibrations were calculated. The search allows one vacancy, within 6.0 Å of the guest, and at most one host atom on a wrong site, so it leaves out clusters of vacancies. This is diffusion through the perfect lattice, while in a real film grain boundaries are often much faster.", "definitions": "The migration barrier is the highest saddle of the lowest path found on which the guest can travel without end, over the defect's lowest form. The pair has to travel as a whole, so the vacancy must also get round the guest, or leave it and come back. A binding energy is positive where the two attract. The activation energies are the highest saddle over the lone guest on its site, with and without the cost of making the vacancy, and hold at low temperature while few guests are paired. But where a vacancy costs less than the binding energy, most guests on these sites are paired in equilibrium, so the one with equilibrium vacancies counts from the pair, and equals the migration barrier. Clusters aren't allowed for. A guest that prefers another sort of site has to pay that difference too. A removed host atom goes to a reservoir at either of two limits. Each is where the host meets that pure element (hexagonal close-packed Zr; diamond) or, if that comes first, where the other element's vacancies cost nothing. Each method has its own limits, which are named as in r²SCAN. These are outer bounds, which ignore antisites, the host's other compounds and any that the guest would form. A relaxation volume is by how much the defect would swell a free crystal, and directions are on the conventional cell's three axes.", "known_errors": "Against measurements, the main method's activation energies with equilibrium vacancies, taken at a pure element's chemical potential or midway between the two and not at these records' narrower limits, were 51% off on average (2.25 eV, and at worst 101% too high, for Mo in MoSi₂) for 10 cases in TiC, ZrC, NbC, NiAl, MoSi₂, TiSi₂, CoSi₂ and TiN, and 9 were too high. That misses our mark for the values. The other functionals erred alike. The cell's size and the search's limits explain a part. The rest, which wasn't tested, is probably that real samples are off stoichiometry, and diffuse by clusters of defects or along boundaries. So diffusion in a real film may be many decades faster. The barrier wasn't checked apart from the other terms. In tests, a final mesh 1.6 times as dense moved 9 barriers by 0.01 eV on average (0.4% of their size, and 0.03 eV at most), and 21 vacancies' formation energies by 0.03 eV on average (1.4% of their size, and 0.13 eV at most). Cells of twice the size moved 14 barriers by 0.09 eV on average (3.0% of their size, and 0.39 eV at most), and 12 vacancies' formation energies by 0.07 eV on average (2.3% of their size, and 0.29 eV at most). VASP in our DFT code's place moved 7 barriers by 0.01 eV on average (0.3% of their size, and 0.02 eV at most), and 4 vacancies' formation energies by 0.01 eV on average (0.3% of their size, and 0.02 eV at most). The search can miss a lower path or form. Of 53 routes that a test searched again, twice as hard and with other potentials, 4 ended with a saddle or a resting form over 0.1 eV lower, and 2 with one that much higher, by up to 23% of the barrier. Binding energies are less sure in proportion. The denser mesh moved 7 of them by 0.03 eV on average (9% of their size, and 0.06 eV at most), and the larger cells moved 10 by 0.04 eV (10%, and 0.14 eV at most).", "doubts": ["Some of these results are doubtful; see the notes after them."], "host": {"name": "ZrC", "structure": "rock salt", "space_group": "Fm-3m (225)", "r²SCAN lattice constants, Å": [4.712, 4.712, 4.712], "r²SCAN bulk modulus, GPa": 230, "supercell": "128 sites, at least 13.33 Å from their images", "formation energy, eV per atom": {"r²SCAN": -1.06, "PBEsol": -0.93, "RPBE": -0.92, "optB86b-vdW": -0.99}, "r²SCAN mean Bader charges, e": {"Zr": 2.0, "C": -2.0}, "r²SCAN chemical potentials, in eV from the pure elements'": {"Zr-rich (where C vacancies cost nothing)": {"Zr": -0.98, "C": -1.14}, "C-rich": {"Zr": -2.13, "C": 0.0}}}, "values": {"migration barrier, eV": {"r²SCAN": 5.24, "PBEsol": 5.58, "RPBE": 5.24, "optB86b-vdW": 5.16, "HSE06": 6.07}, "vacancy's formation energy, eV": {"against pure Zr": {"r²SCAN": 8.07, "PBEsol": 7.75, "RPBE": 7.06, "optB86b-vdW": 8.17}, "Zr-rich (where C vacancies cost nothing)": {"r²SCAN": 7.08, "PBEsol": 6.85, "RPBE": 6.09, "optB86b-vdW": 7.38}, "C-rich": {"r²SCAN": 5.94, "PBEsol": 5.88, "RPBE": 5.21, "optB86b-vdW": 6.19}}, "activation energy with equilibrium vacancies, eV": {"Zr-rich (where C vacancies cost nothing)": {"r²SCAN": 11.7, "PBEsol": 11.87, "RPBE": 10.73, "optB86b-vdW": 11.97}, "C-rich": {"r²SCAN": 10.56, "PBEsol": 10.9, "RPBE": 9.85, "optB86b-vdW": 10.78}}, "the lone vacancy": "It rebuilds itself, which gains 1.78 eV in r²SCAN with the quicker settings. Empty or shared sites: Zr, C, C. An atom of C lies off the sites, 1.35 Å from an atom of C. An atom of C lies off the sites, 1.35 Å from an atom of C.", "binding energy of the lowest pair, eV": {"r²SCAN": 0.62, "PBEsol": 0.56, "RPBE": 0.6, "optB86b-vdW": 0.57}, "activation energy at a fixed concentration of vacancies, eV": {"r²SCAN": 4.62, "PBEsol": 5.02, "RPBE": 4.64, "optB86b-vdW": 4.59}, "the path's highest hop that moves the guest": {"in which": "the guest moves 2.28 Å", "its top over the lowest pair, eV": {"r²SCAN": 4.98, "PBEsol": 5.13, "RPBE": 4.78, "optB86b-vdW": 5.03}}, "directions": "That barrier is for travel in all three dimensions.", "agreement": "r²SCAN, PBEsol, RPBE and optB86b-vdW put the migration barrier from 5.16 to 5.58 eV, a spread of 8% of r²SCAN's value."}, "rates": {"about": "Each is log₁₀ of a rate in s⁻¹, as ν exp(−E/kT) with that functional's energy. ν is 4.7 THz, the frequency in a sine-shaped well of the limiting hop's r²SCAN height, length and mass. That leaves out the entropy and the number of equivalent hops, which can add two or more decades, and an error of 0.1 eV is 0.75 decades at 400 °C.", "one pair's passages over the highest saddle": {"100 °C": {"r²SCAN": -58.1, "PBEsol": -62.7, "RPBE": -58.1, "optB86b-vdW": -57.0}, "400 °C": {"r²SCAN": -26.5, "PBEsol": -29.1, "RPBE": -26.6, "optB86b-vdW": -26.0}, "800 °C": {"r²SCAN": -11.9, "PBEsol": -13.5, "RPBE": -11.9, "optB86b-vdW": -11.6}}}, "the lowest form, in r²SCAN": {"form": "The guest is on a site of Zr, 0.35 Å from its centre. Empty or shared sites: Zr (3.7 Å from the guest), C (4.3 Å from the guest), C (4.4 Å from the guest). An atom of C (2.2 Å from the guest) lies off the sites, 1.36 Å from an atom of C. An atom of C (4.9 Å from the guest) lies off the sites, 1.35 Å from an atom of C.", "guest's nearest atoms' distances, Å": {"C": [2.07, 2.07, 2.19, 2.24, 2.39, 2.49, 2.49]}, "guest's Bader charge, e": 1.48, "guest's Bader volume, Å³": 12.2, "guest's moment, μB": 0.0, "relaxation volume, Å³": -3.0, "atoms around the guest (x y z from it, Å)": "C 0.21 0.06 -2.06; C -2.06 0.06 0.21; C 0.21 -2.17 0.21; C 1.58 0.09 1.58; C 0.22 2.37 0.22; C 0.52 0.07 2.43; C 2.43 0.07 0.52; Zr -2.12 0.07 -2.12; Zr -2.15 -2.31 0.21; Zr 0.21 -2.31 -2.15; Zr -2.13 2.45 0.22; Zr 0.22 2.45 -2.13; Zr 2.59 0.08 -2.17; Zr -2.17 0.08 2.59; Zr 2.57 -2.30 0.14; Zr 0.14 -2.30 2.57"}, "the highest saddle, in r²SCAN": {"on a hop in which": "an atom of Zr moves 3.44 Å", "guest's nearest atoms' distances, Å": {"C": [1.98, 2.18, 2.21, 2.32, 2.49]}, "guest's Bader charge, e": 1.57, "guest's Bader volume, Å³": 12.5, "guest's moment, μB": 0.0, "relaxation volume, Å³": 1.2, "atoms around the guest (x y z from it, Å)": "C 0.03 -0.01 1.98; C 0.05 -2.18 -0.18; C -2.21 0.06 -0.18; C 2.32 0.10 -0.15; C -0.02 2.48 -0.17; C 0.05 0.08 -2.57; Zr 0.05 -2.31 2.16; Zr -2.33 0.07 2.15; Zr 2.41 0.02 2.17; Zr -2.32 -2.28 -0.20; Zr 2.41 -2.26 -0.18; Zr 0.05 -2.22 -2.52; Zr 2.30 2.45 -0.21; Zr -2.35 2.40 -0.30; Zr -2.28 0.06 -2.57; Zr 2.37 0.09 -2.53"}, "path": {"about": "Energies here are r²SCAN's with the quicker settings, over form A, which is the lowest with the final ones. These hops can be repeated without end, and each round advances the guest by 1.67 Å along [0 1 1] on average.", "forms": {"A": {"energy, eV": 0.0, "form": "The guest is on a site of Zr, 0.35 Å from its centre. Empty or shared sites: Zr (3.7 Å from the guest), C (4.3 Å from the guest), C (4.4 Å from the guest). An atom of C (2.2 Å from the guest) lies off the sites, 1.36 Å from an atom of C. An atom of C (4.9 Å from the guest) lies off the sites, 1.35 Å from an atom of C."}, "B": {"energy, eV": 0.68, "form": "The guest is on a site of Zr, 0.38 Å from its centre. Empty or shared sites: Zr (3.7 Å from the guest), C (4.3 Å from the guest), C (5.6 Å from the guest). An atom of C (2.2 Å from the guest) lies off the sites, 1.35 Å from an atom of C. An atom of C (4.5 Å from the guest) lies off the sites, 1.34 Å from an atom of C."}, "C": {"energy, eV": 1.28, "form": "The guest is on a site of Zr, 0.36 Å from its centre. Empty or shared sites: C (2.7 Å from the guest), Zr (3.7 Å from the guest), C (4.4 Å from the guest), C (5.6 Å from the guest). An atom of C (2.1 Å from the guest) lies off the sites, 1.37 Å from an atom of C. An atom of C (3.1 Å from the guest) lies off the sites, 1.39 Å from an atom of C. An atom of C (4.2 Å from the guest) lies off the sites, 1.47 Å from an atom of C."}, "D": {"energy, eV": 0.95, "form": "The guest is on a site of Zr, 0.31 Å from its centre. Empty or shared sites: C (2.6 Å from the guest), Zr (3.6 Å from the guest), C (4.3 Å from the guest), C (5.5 Å from the guest). An atom of C (2.2 Å from the guest) lies off the sites, 1.38 Å from an atom of C. An atom of C (3.2 Å from the guest) lies off the sites, 1.38 Å from an atom of C. An atom of C (4.5 Å from the guest) lies off the sites, 1.34 Å from an atom of C."}, "E": {"energy, eV": 1.25, "form": "The guest is on a site of Zr, 0.29 Å from its centre. Empty or shared sites: Zr (3.4 Å from the guest), C (4.1 Å from the guest), C (5.3 Å from the guest). An atom of C (3.1 Å from the guest) lies off the sites, 1.3 Å from an atom of C. An atom of C (4.3 Å from the guest) lies off the sites, 1.35 Å from an atom of C."}, "F": {"energy, eV": 0.94, "form": "The guest is on a site of Zr, 0.25 Å from its centre. Empty or shared sites: Zr (3.3 Å from the guest), C (5.2 Å from the guest). An atom of C (3.6 Å from the guest) lies off the sites, 1.51 Å from an atom of C."}, "G": {"energy, eV": 0.6, "form": "The guest is on a site of Zr, 0.29 Å from its centre. Empty or shared sites: Zr (3.3 Å from the guest), C (5.2 Å from the guest). An atom of C (3.7 Å from the guest) lies off the sites, 1.34 Å from an atom of C."}, "H": {"energy, eV": 0.42, "form": "The guest is on a site of Zr, 0.16 Å from its centre. Empty or shared sites: Zr (3.2 Å from the guest), C (5.1 Å from the guest). An atom of C (4.0 Å from the guest) lies off the sites, 1.34 Å from an atom of C."}, "I": {"energy, eV": 3.76, "form": "The guest is on a site of Zr, 0.19 Å from its centre. Empty or shared sites: C (5.4 Å from the guest), Zr (5.9 Å from the guest). An atom of C (4.9 Å from the guest) lies off the sites, 1.52 Å from an atom of C."}, "J": {"energy, eV": 3.86, "form": "The guest is on a site of Zr, 0.09 Å from its centre. Empty or shared sites: C (5.3 Å from the guest), Zr (5.8 Å from the guest). An atom of C (5.5 Å from the guest) lies off the sites, 1.52 Å from an atom of C."}, "K": {"energy, eV": 0.81, "form": "The guest is on a site of Zr, 0.07 Å from its centre. Empty or shared sites: C (5.3 Å from the guest), Zr (5.8 Å from the guest). An atom of C (5.5 Å from the guest) lies off the sites, 1.34 Å from an atom of C."}, "L": {"energy, eV": 2.21, "form": "The guest is on a site of Zr, 0.07 Å from its centre. Empty site: Zr (5.7 Å from the guest)."}, "M": {"energy, eV": 2.87, "form": "The guest is on a site of Zr, 0.6 Å from its centre. Empty or shared sites: Zr (2.7 Å from the guest), C (2.8 Å from the guest), C (4.7 Å from the guest). An atom of C (2.0 Å from the guest) lies off the sites, 1.3 Å from an atom of C. An atom of C (3.6 Å from the guest) lies off the sites, 1.35 Å from an atom of C."}, "N": {"energy, eV": 2.71, "form": "The guest is on a site of Zr, 0.58 Å from its centre. Empty or shared sites: C (2.8 Å from the guest), Zr (2.8 Å from the guest), C (4.8 Å from the guest). An atom of C (2.0 Å from the guest) lies off the sites, 1.52 Å from an atom of C. An atom of C (3.6 Å from the guest) lies off the sites, 1.35 Å from an atom of C."}}, "hops": [{"from": "A", "to": "B", "in which": "an atom of C moves 2.87 Å and an atom of C moves 1.23 Å", "top, eV": 1.72}, {"from": "B", "to": "C", "in which": "an atom of C moves 1.05 Å", "top, eV": 1.49}, {"from": "C", "to": "D", "in which": "an atom of C moves 0.94 Å", "top, eV": 1.44}, {"from": "D", "to": "E", "in which": "an atom of C moves 1.79 Å", "top, eV": 2.35}, {"from": "E", "to": "F", "in which": "an atom of C moves 1.79 Å", "top, eV": 1.9}, {"from": "F", "to": "G", "in which": "an atom of C moves 0.74 Å", "top, eV": 1.16}, {"from": "G", "to": "H", "in which": "an atom of C moves 1.28 Å", "top, eV": 2.54}, {"from": "H", "to": "I", "in which": "an atom of Zr moves 3.44 Å", "top, eV": 5.29}, {"from": "I", "to": "J", "in which": "an atom of C moves 0.71 Å", "top, eV": 4.19}, {"from": "J", "to": "K", "in which": "an atom of C moves 3.41 Å", "top, eV": 4.58}, {"from": "K", "to": "L", "in which": "an atom of C moves 2.7 Å", "top, eV": 4.85}, {"from": "L", "to": "K", "in which": "an atom of C moves 2.7 Å", "top, eV": 4.85}, {"from": "K", "to": "J", "in which": "an atom of C moves 3.41 Å", "top, eV": 4.58}, {"from": "J", "to": "I", "in which": "an atom of C moves 0.71 Å", "top, eV": 4.19}, {"from": "I", "to": "H", "in which": "an atom of Zr moves 3.44 Å", "top, eV": 5.29}, {"from": "H", "to": "M", "in which": "an atom of C moves 2.47 Å", "top, eV": 3.81}, {"from": "M", "to": "N", "in which": "an atom of C moves 1.09 Å", "top, eV": 3.09}, {"from": "N", "to": "N", "in which": "the guest moves 2.28 Å", "top, eV": 5.03}, {"from": "N", "to": "M", "in which": "an atom of C moves 1.09 Å", "top, eV": 3.09}, {"from": "M", "to": "H", "in which": "an atom of C moves 2.47 Å", "top, eV": 3.81}, {"from": "H", "to": "G", "in which": "an atom of C moves 1.28 Å", "top, eV": 2.54}, {"from": "G", "to": "F", "in which": "an atom of C moves 0.74 Å", "top, eV": 1.16}, {"from": "F", "to": "E", "in which": "an atom of C moves 1.79 Å", "top, eV": 1.9}, {"from": "E", "to": "D", "in which": "an atom of C moves 1.79 Å", "top, eV": 2.35}, {"from": "D", "to": "C", "in which": "an atom of C moves 0.94 Å", "top, eV": 1.44}, {"from": "C", "to": "B", "in which": "an atom of C moves 1.05 Å", "top, eV": 1.49}, {"from": "B", "to": "A", "in which": "an atom of C moves 2.87 Å and an atom of C moves 1.23 Å", "top, eV": 1.72}]}, "notes_on_the_results": {"doubts": ["The search stopped with hops still untried that might give a lower path."]}, "run_times": ["r²SCAN relaxation of the perfect supercell, in our DFT code (128 atoms): 56 s on 16 vCPUs (AMD EPYC).", "r²SCAN single points at the full cutoff, on the fine mesh with a search for lower electronic states, and on the coarse mesh, in our DFT code, 2 runs (128 atoms): 455 to 510 s each on 16 vCPUs (AMD EPYC).", "single points in PBEsol, RPBE, optB86b-vdW, in our DFT code, 2 runs (128 atoms): 121 to 131 s each on 8 vCPUs (AMD EPYC).", "relaxations of a reference crystal or molecule in each functional, in our DFT code, 8 runs (1 to 8 atoms): 5 to 15 s each on 8 vCPUs (AMD EPYC).", "a search for forms and paths with the learned potential PET-OMat-S 1.0, which only proposes structures (127 atoms): 5,204 s on 8 vCPUs (AMD EPYC).", "a stretch of the search for the lowest path, which is many r²SCAN relaxations and elastic bands, in our DFT code, 2 runs (127 atoms): 1,205 to 2,176 s each on one H100.", "a search for forms and paths with the learned potential PET-MAD-S 1.6, which only proposes structures (127 atoms): 6,292 s on 8 vCPUs (AMD EPYC).", "r²SCAN single points at the full cutoff, on the fine mesh with a search for lower electronic states, and on the coarse mesh, in our DFT code, 4 runs (127 atoms): 31 to 36 s each on one H100.", "single points in PBEsol, RPBE, optB86b-vdW, in our DFT code, 2 runs (127 atoms): 11 to 22 s each on one H100.", "single points in HSE06, in our DFT code (127 atoms): 46 s on one H100.", "a search for single sites' forms with the learned potential PET-OMat-S 1.0, which only proposes structures, 2 runs (127 to 128 atoms): 61 to 346 s each on 4 vCPUs (AMD EPYC).", "r²SCAN relaxations of one site, in our DFT code, 2 runs (127 to 128 atoms): 155 to 669 s each on 8 vCPUs (AMD EPYC)."]}